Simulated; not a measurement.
{"formula": "C8H6N4O8", "space_group": "P2_1/c", "property": "orbital make-up of the electronic states", "method": {"name": "r²SCAN+rVV10, with Löwdin's projections of the states", "program": "our DFT code", "known_error": "In our tests on 61 crystals, our DFT code and VASP agreed within 0.05 eV on a centre and 1 point on a share nine times in ten, but another choice of orbitals often changes a share by 10 to 60% of itself, and typically moves a centre by 0.1 eV, or by 0.3 for an early metal's d and 0.7 for a metal's p."}, "notes": ["Our DFT code projects the states on free atoms' orbitals, made orthogonal by Löwdin's method, and our own script averages over energy, so counts and shares are approximate.", "A shell's centre is the mean energy of the middle 80% of its filled states, over all its element's atoms, and its marks are the means around their 10% and 90% points. Its count includes its share of the bonds, so a formally empty shell has one too.", "What a shell has below the lowest energy that is counted, as in the 2s bands of N, O and F, is left out, so its count can be short.", "Energies are from the valence-band top, and states are counted down to −12 eV. A shell may have gaps between its marks, so its centre is a mean and needn't be a level. Weight in a distant band can pull a mark far out, and the centre too.", "The shares of the highest filled and the lowest empty state are means over any states that are degenerate with them. Those within 0.3 eV can differ, since a flatter band nearby can outweigh that state.", "The rest of the states lies in shells that aren't named, such as most elements' outer s, or in no orbital, as between the atoms.", "The remaining notes are on the crystal's structure and ground state.", "In a crystal of molecules, the gap in r²SCAN+rVV10 was typically 35 to 45% narrower than by G₀W₀ in our tests."], "caution": "The crystal's structure or ground state is in some doubt; see the notes after the results.", "structure": {"cell": {"a": 5.778, "b": 5.453, "c": 17.647, "beta": 101.05}, "sites": [["C", "4e", 0.0221, 0.1876, 0.1365], ["C", "4e", 0.1751, 0.1739, 0.5934], ["C", "4e", 0.3533, 0.241, 0.5578], ["C", "4e", 0.4109, 0.0208, 0.5231], ["H", "4e", 0.0447, -0.009, 0.1305], ["H", "4e", 0.1624, 0.7364, 0.3836], ["H", "4e", 0.4251, 0.0774, 0.0559], ["O", "4e", 0.0597, 0.245, 0.7172], ["O", "4e", 0.1285, 0.5675, 0.0821], ["O", "4e", 0.2825, 0.1953, 0.3299], ["O", "4e", 0.3786, 0.0113, 0.2309], ["N", "4e", 0.2601, 0.1421, 0.2629], ["N", "4e", 0.2786, 0.6637, 0.0373]], "relaxed_in": "r²SCAN+rVV10", "starting_structure": "a measured one from the Crystallography Open Database"}, "values": {"filled_shells": {"C 2p": {"electrons_per_atom": 2.7, "centre_eV": -4.76, "lower_mark_eV": -9.7, "upper_mark_eV": -0.5}, "H 1s": {"electrons_per_atom": 0.7, "centre_eV": -5.35, "lower_mark_eV": -8.9, "upper_mark_eV": -2.5}, "O 2p": {"electrons_per_atom": 4.2, "centre_eV": -3.96, "lower_mark_eV": -8.8, "upper_mark_eV": -1.3}, "N 2p": {"electrons_per_atom": 2.5, "centre_eV": -4.91, "lower_mark_eV": -9.1, "upper_mark_eV": -0.4}}, "shares_within_0.3_eV_of_the_valence_band_top_percent": {"C 2p": 49, "N 2p": 39, "O 2p": 10, "H 1s": 1, "the rest": 1}, "shares_within_0.3_eV_of_the_conduction_band_bottom_percent": {"O 2p": 55, "N 2p": 39, "C 2p": 2, "the rest": 3}, "shares_of_the_highest_filled_state_percent": {"N 2p": 50, "C 2p": 31, "O 2p": 18, "H 1s": 1, "the rest": 1}, "shares_of_the_lowest_empty_state_percent": {"O 2p": 52, "N 2p": 38, "C 2p": 5, "H 1s": 1, "the rest": 4}}, "ground_state": {"method": "r²SCAN+rVV10", "program": "our DFT code", "energy_above_hull_meV_per_atom": 668, "magnetic_order": "none"}, "notes_on_the_results": {"notes": ["The remaining notes are on the crystal's structure and ground state.", "Its volume ends 8% smaller and its cell's a ends 7% shorter than in the measured structure from which it began. The calculation leaves out thermal and zero-point expansion."]}, "run_times": {"this_property": ["Our DFT code, r²SCAN+rVV10 single point with density of states (52 atoms, 75 k-points, 400-point k-mesh for the density of states): 2.8 min on 16 vCPUs (Intel Xeon)."]}}